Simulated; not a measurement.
{"formula": "K3IF8", "space_group": "I4/mmm", "property": "band gap", "method": {"name": "HSE06, without phonons or spin–orbit coupling, but for the values that name the coupling", "program": "dft"}, "notes": ["The change that spin–orbit coupling makes to the gap is from HSE06 made self-consistent with it.", "Coordinates of k are in the reciprocal axes of the conventional cell."], "structure": {"cell": {"a": 5.874, "c": 11.545}, "sites": [["K", "2a", 0, 0, 0], ["K", "4d", 0, 0.5, 0.25], ["I", "2b", 0, 0, 0.5], ["F", "16m", 0.2091, 0.2091, 0.3935]], "relaxed_in": "r²SCAN", "starting_structure": "a calculated one from the Open Quantum Materials Database"}, "values": {"band_gap_eV": 5.5, "gap_type": "indirect", "valence_top_at": "zone-boundary point k = (0.5, 0.5, 0.5)", "conduction_bottom_at": "zone-boundary point k = (0, 0, 1)", "least_direct_gap_eV": 5.62, "least_direct_gap_at": "zone-boundary point k = (0.5, 0, 0.5)", "band_gap_with_spin_orbit_eV": 4.92, "least_direct_gap_with_spin_orbit_eV": 5.07}, "ground_state": {"method": "r²SCAN", "program": "dft", "energy_above_hull_meV_per_atom": 20, "band_gap_eV": 4.61, "band_gap_with_spin_orbit_eV": 4.07, "magnetic_order": "none"}, "notes_on_the_results": {"notes": ["The remaining notes are on the crystal's structure and ground state.", "Another structure of this formula, one built by analogy with a form of K₃ReF₈, in space group P6_3mc, lies 18 meV per atom below the crystal."], "on_the_method": {"known_error": "In our tests on ten ionic halides to which it gave 4 to 6 eV, HSE06 was 1.1 to 2.6 eV narrower than the measured band gap."}}, "run_times": {"this_property": ["HSE06 single point with band energies, 2 runs (12 atoms): 12 s (16 k-points, bands at 2 k-points) and 13 s (32 k-points, bands at 3 k-points) on 16 vCPUs (Intel Xeon).", "HSE06+SOC single point with band energies (12 atoms, 16 k-points, bands at 2 k-points): 75 s on 16 vCPUs (Intel Xeon).", "Together these used 27 vCPU-minutes."]}}